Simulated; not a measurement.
{"formula": "Na5TcO6", "space_group": "C2/m", "property": "spin–orbit splittings at the band edges", "method": {"name": "r²SCAN with spin–orbit coupling", "program": "dft", "known_error": "In our tests on 11 semiconductors with no atom heavier than tellurium, r²SCAN's split-off energies were typically 5% under the measured ones (in Carrier and Wei, arXiv:cond-mat/0403409), while its gaps are usually too narrow, and its spin splittings have had only one test against measurement (Sakano et al., arXiv:1205.3005)."}, "notes": ["The bands, and so the gap, were made self-consistent with spin–orbit coupling, with no atom moved.", "The crystal has an inversion, which with time reversal keeps every level twofold, so no band's spins are split.", "Coordinates of k are in the reciprocal axes of the conventional cell.", "The remaining notes are on the crystal's structure and ground state.", "The gap in r²SCAN is typically 20 to 30% too narrow, by our tests."], "values": {"r²SCAN_gap_without_the_coupling_eV": 1.82, "r²SCAN_gap_with_the_coupling_eV": 1.81, "valence_top_at": "near k = (0.5, 0.67, −0.42)", "conduction_bottom_at": "zone-boundary point k = (0.5, 0.5, −0.5)", "valence_spin_splitting_meV": 0, "valence_spin_splitting_coefficient_α_eV_Å": 0, "conduction_spin_splitting_meV": 0, "conduction_spin_splitting_coefficient_α_eV_Å": 0}, "structure": {"cell": {"a": 5.623, "b": 9.654, "c": 5.55, "beta": 110.57}, "sites": [["Na", "2a", 0, 0, 0], ["Na", "4g", 0, 0.3273, 0], ["Na", "4h", 0, 0.1666, 0.5], ["Tc", "2d", 0, 0.5, 0.5], ["O", "4i", 0.2966, 0, 0.7049], ["O", "8j", 0.2095, 0.361, 0.714]], "relaxed_in": "r²SCAN", "starting_structure": "a calculated one from the Alexandria database"}, "ground_state": {"method": "r²SCAN", "program": "dft", "energy_above_hull_meV_per_atom": 0, "magnetic_order": "none"}, "notes_on_the_results": {"notes": ["Without the coupling, the valence edge at the zone-boundary point k = (0.5, 0.5, −0.5) has three levels within 120 meV. With it, the second pair of levels there lies 50 meV lower than the first, and the third 122 meV lower. The closest fit to one threefold level has a split-off energy of 17 meV. That doesn't count as a value, since unrelated levels can fit so small an energy by chance.", "Without the coupling, the conduction edge isn't a threefold level that lies clear of the other bands, so it gets no split-off energy."]}, "run_times": {"this_property": ["r²SCAN+SOC single point with band energies (12 atoms, 4×4×4 k-mesh, with a search for the band edges over many further k-points): 10 s on 16 vCPUs (Intel Xeon)."]}}